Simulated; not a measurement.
{"formula": "Ra2MnTaO6", "space_group": "I4/mmm", "property": "Bader charges", "method": {"name": "r²SCAN+U (U = 1.7 eV on Mn), with Bader's analysis of the density", "program": "our DFT code", "known_error": "In our tests on over 100 crystals, our DFT code's and VASP's mean charges of an element differed by 0.01 e in the median, and by about 0.3 e at most, in perchlorates, where our DFT code's match a calculation with all the electrons."}, "notes": ["Sites are numbered by element in the order of the structure's list, and are given only where an element's atoms differ by 0.05 e or more.", "A Bader charge is not an oxidation state: in a salt it's usually smaller, and in an alloy it also counts how the atoms share the space.", "Our own script averages the atoms' charges, and gives any maximum of the density on a bond between two like atoms of a non-metal or metalloid to those atoms.", "The values leave out spin–orbit coupling.", "The remaining notes are on the crystal's structure and ground state.", "Nearly all the compounds of Ra from which the hull is built are copies of like elements' compounds, so a missing competing phase is likelier than usual.", "In our tests on oxides, the gap in r²SCAN with a U missed measured ones by 0.5 eV on average, and was about as often too wide as too narrow.", "r²SCAN+U can choose the wrong magnetic order, or give one to a crystal that really has none."], "caution": "The crystal's structure or ground state is in some doubt; see the notes after the results.", "structure": {"cell": {"a": 5.634, "c": 8.916}, "sites": [["Ra", "4d", 0, 0.5, 0.25], ["Mn", "2a", 0, 0, 0], ["Ta", "2b", 0, 0, 0.5], ["O", "4e", 0, 0, 0.2792], ["O", "8h", 0.2456, 0.2456, 0]], "relaxed_in": "r²SCAN+U (U = 1.7 eV on Mn)", "starting_structure": "a guess, made by putting other elements into another crystal's structure, with its cell estimated from like compounds, by learned potentials and a fit to DFT's volumes"}, "values": {"mean_charges_e": {"Ra": 1.62, "Mn": 1.82, "Ta": 2.94, "O": -1.34}, "charges_of_unlike_sites_e": {"O1": -1.37, "O2": -1.32}, "mean_basin_volumes_Å3": {"Ra": 23.6, "Mn": 8.6, "Ta": 9.0, "O": 12.8}}, "ground_state": {"method": "r²SCAN+U", "program": "our DFT code", "energy_above_hull_meV_per_atom": 29, "magnetic_order": "antiferromagnetic"}, "notes_on_the_results": {"notes": ["The remaining notes are on the crystal's structure and ground state.", "In rougher runs, whose k-points may differ, another magnetic order lies only 0.4 meV per Mn above the one that is given, and has a gap in r²SCAN+U that is about 0.7 eV wider."]}, "run_times": {"this_property": ["Our DFT code, r²SCAN+U single point with Bader charges (20 atoms, 216 k-points, spin-polarised): 67 s on 16 vCPUs (Intel Xeon)."]}}